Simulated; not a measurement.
{"formula": "Nb2VB4", "space_group": "Immm", "property": "Bader charges", "method": {"name": "r²SCAN, with Bader's analysis of the density", "program": "our DFT code", "known_error": "In our tests on over 100 crystals, our DFT code's and VASP's mean charges of an element differed by 0.01 e in the median, and by about 0.3 e at most, in perchlorates, where our DFT code's match a calculation with all the electrons."}, "notes": ["Sites are numbered by element in the order of the structure's list, and are given only where an element's atoms differ by 0.05 e or more.", "A Bader charge is not an oxidation state: in a salt it's usually smaller, and in an alloy it also counts how the atoms share the space.", "Our own script averages the atoms' charges, and gives any maximum of the density on a bond between two like atoms of a non-metal or metalloid to those atoms.", "Electrons between the atoms, as in an electride, count as an atom's unless the density has a maximum there."], "values": {"mean_charges_e": {"Nb": 1.06, "V": 1.3, "B": -0.85}, "charges_of_unlike_sites_e": {"B1": -0.99, "B2": -0.72}, "mean_basin_volumes_Å3": {"Nb": 12.7, "V": 8.7, "B": 8.8}}, "structure": {"cell": {"a": 3.091, "b": 3.229, "c": 13.889}, "sites": [["Nb", "4i", 0, 0, 0.1834], ["V", "2b", 0, 0.5, 0.5], ["B", "4i", 0, 0, 0.3723], ["B", "4j", 0.5, 0, 0.4385]], "relaxed_in": "r²SCAN", "starting_structure": "a calculated one from the Open Quantum Materials Database"}, "ground_state": {"method": "r²SCAN", "program": "our DFT code", "energy_above_hull_meV_per_atom": 73, "magnetic_order": "none"}, "run_times": {"this_property": ["Our DFT code, r²SCAN single point with Bader charges (7 atoms, 1,280 k-points): 20 s on 4 vCPUs (AMD EPYC)."]}}